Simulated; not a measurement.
{"formula": "AuAs4", "space_group": "P2_1/c", "property": "orbital make-up of the electronic states", "method": {"name": "r²SCAN, with Löwdin's projections of the states", "program": "our DFT code", "known_error": "In our tests on 61 crystals, our DFT code and VASP agreed within 0.05 eV on a centre and 1 point on a share nine times in ten, but another choice of orbitals often changes a share by 10 to 60% of itself, and typically moves a centre by 0.1 eV, or by 0.3 for an early metal's d and 0.7 for a metal's p."}, "notes": ["Our DFT code projects the states on free atoms' orbitals, made orthogonal by Löwdin's method, and our own script averages over energy, so counts and shares are approximate.", "A shell's centre is the mean energy of the middle 80% of its filled states, over all its element's atoms, and its marks are the means around their 10% and 90% points. Its count includes its share of the bonds, so a formally empty shell has one too.", "Energies are from the Fermi level, and states are counted down to −12 eV, or −17 for As 4s and As 4p. A shell may have gaps between its marks, so its centre is a mean and needn't be a level. Weight in a distant band can pull a mark far out, and the centre too.", "Densities of states are of both spins, and are converged to about 5%, except beside narrow peaks and in dips. Those at the Fermi level are averaged over about 0.1 eV, so beside a steep edge they take in its tail.", "The rest of the states lies in shells that aren't named, such as most elements' outer s, or in no orbital, as between the atoms. Most metals' empty p shells aren't projected on, so their neighbours' counts and shares take in part of that weight.", "These states are calculated without spin–orbit coupling, which would split Au 5d."], "structure": {"cell": {"a": 5.443, "b": 5.472, "c": 7.645, "beta": 97.16}, "sites": [["Au", "2a", 0, 0, 0], ["As", "4e", 0.221, 0.2009, 0.7528], ["As", "4e", 0.3878, 0.6384, 0.0885]], "relaxed_in": "r²SCAN", "starting_structure": "a calculated one, made by putting other elements into a structure from the Materials Project or the Crystallography Open Database and relaxing it with the learned potential PET-OMat"}, "values": {"filled_shells": {"Au 5d": {"electrons_per_atom": 9.5, "centre_eV": -4.8, "lower_mark_eV": -6.0, "upper_mark_eV": -3.0}, "As 4s": {"electrons_per_atom": 1.8, "centre_eV": -11.24, "lower_mark_eV": -14.4, "upper_mark_eV": -4.6}, "As 4p": {"electrons_per_atom": 3.3, "centre_eV": -4.06, "lower_mark_eV": -8.9, "upper_mark_eV": -1.3}}, "states_at_the_fermi_level_per_eV_per_atom": 0.27, "mean_states_per_eV_per_atom_in_ranges_from_the_fermi_level": {"−1.5 to 0 eV": 0.3, "−0.3 to 0 eV": 0.29, "0 to 0.3 eV": 0.27, "0 to 1.5 eV": 0.31}, "shares_at_the_fermi_level_percent": {"As 4p": 67, "Au 5d": 15, "As 4s": 12, "the rest": 6}, "states_at_the_fermi_level_per_eV_per_atom_of_its_element": {"Au 5d": 0.2, "As 4s": 0.042, "As 4p": 0.23}}, "ground_state": {"method": "r²SCAN", "program": "our DFT code", "energy_above_hull_meV_per_atom": 46, "magnetic_order": "none"}, "notes_on_the_results": {"notes": ["Within 1.5 eV of the Fermi level the density of states, per eV and atom and averaged over about 0.1 eV, is highest (0.55) at the upper end of that range. Within 1.5 eV of the Fermi level it is lowest (0.19) at +0.75 eV."]}, "run_times": {"this_property": ["Our DFT code, r²SCAN single point with density of states (10 atoms, 245 k-points, 1,296-point k-mesh for the density of states): 35 s on 16 vCPUs (AMD EPYC)."]}}